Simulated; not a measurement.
{"formula": "CaAg4ZnGa2", "space_group": "R-3m", "property": "electric field gradients and quadrupole couplings", "method": {"name": "r²SCAN", "program": "dft", "known_error": "In our tests on 74 crystals, 83 quadrupole couplings of various elements lay typically 10% from the measured ones, and within 25% four times in five, though small ones can be far off."}, "notes": ["The gradients are for atoms at rest. Vzz is the tensor's principal value of largest size. A coupling is the size of eQVzz/h, for the isotope's tabulated quadrupole moment Q (Stone, IAEA, INDC(NDS)-0833, 2021). A site's number counts its element's sites in the structure's order."], "caution": "Some of these results are doubtful; see the notes after them.", "values": {"sites": {"Ca": {"Vzz_1e21_V_per_m2": -0.19, "asymmetry": 0.0, "isotope": "43Ca", "quadrupole_coupling_size_MHz": 0.191, "highest_NQR_line_MHz": 0.041}, "Ag1": {"Vzz_1e21_V_per_m2": 1.46, "asymmetry": 0.0}, "Ag2": {"Vzz_1e21_V_per_m2": 6.37, "asymmetry": 0.0}, "Zn": {"Vzz_1e21_V_per_m2": 0.56, "asymmetry": 0.0, "isotope": "67Zn", "quadrupole_coupling_size_MHz": 1.66, "highest_NQR_line_MHz": 0.497}, "Ga": {"Vzz_1e21_V_per_m2": 6.73, "asymmetry": 0.0, "Vzz_axis": "along c", "isotope": "69Ga", "quadrupole_coupling_size_MHz": 27.8, "highest_NQR_line_MHz": 13.9}}}, "structure": {"cell": {"a": 4.476, "c": 26.256}, "sites": [["Ca", "3a", 0, 0, 0], ["Ag", "6c", 0, 0, 0.1346], ["Ag", "6c", 0, 0, 0.4028], ["Zn", "3b", 0, 0, 0.5], ["Ga", "6c", 0, 0, 0.2519]], "relaxed_in": "r²SCAN", "starting_structure": "a calculated one from the Alexandria database"}, "ground_state": {"method": "r²SCAN", "program": "dft", "energy_above_hull_meV_per_atom": 126, "magnetic_order": "none"}, "notes_on_the_results": {"notes": ["By Löwdin's projections, Ga's p orbital along the axis of Vzz holds 0.90 electrons, and the two across it 0.96 each on average. These counts move charge from anions to cations, so they compare only between sites with like neighbours, and to about 0.03 electron. In our tests an imbalance of under 0.2 electron followed the gradient poorly.", "At Ca, Ag1, Ag2 and Zn, a coarser mesh of k-points may change the gradient by up to a quarter, or by 0.04 × 10²¹ V/m² where it is small."]}, "run_times": {"this_property": ["r²SCAN single point with electric field gradients, 2 runs (8 atoms): 10 s (2,916 k-points) and 14 s (1,372 k-points) on 16 vCPUs.", "r²SCAN single point (8 atoms, 722 k-points): 23 s on 4 vCPUs (Intel Xeon).", "Together these used 7.9 vCPU-minutes."]}}